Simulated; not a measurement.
{"formula": "TaFeGe", "space_group": "P4/nmm", "property": "magnetic ground state among collinear orders", "method": {"name": "r²SCAN", "program": "dft", "known_error": "On metals of V to Ni other than oxides and halides in our tests, it told rightly whether a magnet has a net moment or is an antiferromagnet in 82 of 96, made strong magnets' net moments 14% too large on average, and gave moments to 13 of 22 that have no magnetic order. Its competing phases and elements may have used any of our builds. Put on one zero, their energies agreed within 0.13 meV per atom in nine of ten, but about one magnetic run in fifty ended in another state."}, "notes": ["The moments are spins alone, and a site's is that within a sphere whose radius is about 0.4 of its atom's shortest bond.", "The values with spin–orbit coupling rest on a further run, with no atom moved and the spins started along c. All the others leave it out.", "Plain r²SCAN's moments in the antiferromagnetic metals that we tested were about right where the measured ones are large, but 1 to 2 μB too high where those are about 2 μB or less. Plain r²SCAN also gives moments, small or large, to many metals that have no magnetic order."], "caution": "Some of these results are doubtful; see the notes after them.", "values": {"magnetic_order": "antiferromagnetic", "kind_of_order_is_decided_in_this_method": true, "net_moment_μB_per_formula_unit": 0.0, "site_moments_μB": {"Ta": [0.03, -0.03], "Fe": [2.73, -2.73]}, "with_spin_orbit": {"sizes_of_spin_moments_μB": {"Fe": 2.73}}, "without_it_on_the_same_k_points": {"sizes_of_spin_moments_μB": {"Fe": 2.73}}, "list_of_orders": [{"order": "the ground state's order (spins opposed in none of the Fe–Fe pairs at 2.53 Å and all at 6.90 Å)", "energy_meV_per_magnetic_atom": -19.6}, {"order": "spins opposed in none of the Fe–Fe pairs at 2.53 Å and half at 6.90 Å", "energy_meV_per_magnetic_atom": -9.4}, {"order": "parallel spins", "energy_meV_per_magnetic_atom": 0}, {"order": "spins opposed in 1/4 of the Fe–Fe pairs at 2.53 Å and none at 6.90 Å", "energy_meV_per_magnetic_atom": 119}, {"order": "spins opposed in all of the Fe–Fe pairs at 2.53 Å and none at 6.90 Å", "energy_meV_per_magnetic_atom": 453}]}, "structure": {"origin_choice": 2, "cell": {"a": 3.575, "c": 6.899}, "sites": [["Ta", "2c", 0.25, 0.25, 0.367], ["Fe", "2a", 0.75, 0.25, 0], ["Ge", "2c", 0.25, 0.25, 0.7523]], "relaxed_in": "r²SCAN", "starting_structure": "a calculated one from the Alexandria database"}, "ground_state": {"method": "r²SCAN", "program": "dft", "energy_above_hull_meV_per_atom": 0}, "notes_on_the_results": {"notes": ["By their coarse meshes of k-points, the list's energies can be several meV off.", "Spins are parallel out to 5.65 Å, and opposed in all of the Fe–Fe pairs at 6.90 Å and in none at 7.15 Å. The spins form alternating (001) layers, 6.9 Å apart.", "This is the lowest state found from 16 collinear starts. The list's distances and energies, per Fe, are from rougher runs with fewer k-points, on the structure relaxed from parallel spins. With the full k-points, and relaxed only where that promised a gain, this state lies 19.7 meV per Fe below parallel spins. Relaxing this order promised next to no gain, so its structure is the one to which the parallel start relaxed. The list leaves out further states, from +207 up."]}}